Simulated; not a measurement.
{"formula": "YbOBr", "space_group": "P4/nmm", "property": "orbital make-up of the electronic states", "method": {"name": "r²SCAN+rVV10, with Löwdin's projections of the states", "program": "our DFT code", "known_error": "In our tests on 61 crystals, our DFT code and VASP agreed within 0.05 eV on a centre and 1 point on a share nine times in ten, but another choice of orbitals often changes a share by 10 to 60% of itself, and typically moves a centre by 0.1 eV, or by 0.3 for an early metal's d and 0.7 for a metal's p."}, "notes": ["Our DFT code projects the states on free atoms' orbitals, made orthogonal by Löwdin's method, and our own script averages over energy, so counts and shares are approximate.", "A shell's centre is the mean energy of the middle 80% of its filled states, over all its element's atoms, and its marks are the means around their 10% and 90% points. Its count includes its share of the bonds, so a formally empty shell has one too.", "What a shell has below the lowest energy that is counted, as in the 2s bands of N, O and F, is left out, so its count can be short.", "Energies are from the valence-band top, and states are counted down to −12 eV. A shell may have gaps between its marks, so its centre is a mean and needn't be a level. Weight in a distant band can pull a mark far out, and the centre too.", "The shares of the highest filled and the lowest empty state are means over any states that are degenerate with them. Those within 0.3 eV can differ, since a flatter band nearby can outweigh that state.", "The rest of the states lies in shells that aren't named, such as most elements' outer s, or in no orbital, as between the atoms. Most metals' empty p shells aren't projected on, so their neighbours' counts and shares take in part of that weight.", "The d shell of Yb is wide enough to take in part of the neighbours' states, so its weight in the filled states can be too high.", "These states are calculated without spin–orbit coupling, which would split Br 4p and Yb 4f, and could mix or swap the make-up of the band edges.", "The remaining notes are on the crystal's structure and ground state.", "r²SCAN binds trivalent Yb too weakly, by about 0.6 eV for each Yb atom beyond its usual error, and divalent YbCl₂ by 0.4, in our tests against measurement. It also puts Yb's filled 4f levels too high, which narrows the gap of a compound of divalent Yb or closes it.", "The ground state's two gaps alone don't show whether spin–orbit coupling has inverted the bands.", "Beside the open 4f shell of trivalent Ce, Eu or Yb, the gap in r²SCAN+rVV10 usually opens at the 4f levels, and was 4 to 8 times too narrow in our tests on five oxides.", "r²SCAN+rVV10 can choose the wrong magnetic order, or give one to a crystal that really has none."], "caution": "The crystal's structure or ground state is in some doubt; see the notes after the results.", "structure": {"origin_choice": 2, "cell": {"a": 3.746, "c": 8.318}, "sites": [["Yb", "2c", 0.25, 0.25, 0.1362], ["O", "2a", 0.75, 0.25, 0], ["Br", "2c", 0.25, 0.25, 0.6687]], "relaxed_in": "r²SCAN+rVV10", "starting_structure": "a measured one from the Crystallography Open Database"}, "values": {"filled_shells": {"Yb 5d": {"electrons_per_atom": 1.2, "centre_eV": -2.94, "lower_mark_eV": -4.2, "upper_mark_eV": -1.2}, "Yb 4f": {"electrons_per_atom": 13.1, "centre_eV": -1.73, "lower_mark_eV": -2.7, "upper_mark_eV": -0.7}, "O 2p": {"electrons_per_atom": 4.9, "centre_eV": -2.56, "lower_mark_eV": -4.1, "upper_mark_eV": -0.7}, "Br 4p": {"electrons_per_atom": 5.3, "centre_eV": -1.74, "lower_mark_eV": -3.3, "upper_mark_eV": -0.7}}, "shares_within_0.3_eV_of_the_valence_band_top_percent": {"Yb 4f": 44, "O 2p": 34, "Br 4p": 19, "Yb 5d": 2, "the rest": 1}, "shares_within_0.3_eV_of_the_conduction_band_bottom_percent": {"Yb 4f": 91, "O 2p": 6, "Br 4p": 2, "Yb 5d": 1, "the rest": 1}, "shares_of_the_highest_filled_state_percent": {"O 2p": 46, "Yb 4f": 34, "Br 4p": 17, "Yb 5d": 2, "the rest": 1}, "shares_of_the_lowest_empty_state_percent": {"Yb 4f": 98, "Yb 5d": 2}, "other_spins_edge_below_the_valence_band_top_eV": 0.23, "other_spins_edge_above_the_conduction_band_bottom_eV": 4.36, "top_and_bottom_have_opposite_spins": false}, "ground_state": {"method": "r²SCAN+rVV10", "program": "our DFT code", "energy_above_hull_meV_per_atom": 5, "magnetic_order": "ferromagnetic", "kind_of_order_is_decided_in_this_method": false}, "notes_on_the_results": {"notes": ["The remaining notes are on the crystal's structure and ground state.", "The crystal lies 5 meV per atom above another structure of this formula, one built by analogy with a form of YbOCl, in space group R-3m.", "The magnetic order is undecided, since the lowest states are too close to rank with confidence."]}, "run_times": {"this_property": ["Our DFT code, r²SCAN+rVV10 single point with density of states (6 atoms, 256 k-points, 1,575-point k-mesh for the density of states, spin-polarised): 21 s on 16 vCPUs (AMD EPYC)."]}}